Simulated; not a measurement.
{"formula": "La2MgTe4", "space_group": "I-42d", "property": "large polarons", "method": {"name": "r²SCAN+rVV10, by Fröhlich's model and Feynman's solution of it, from the band masses, the Born charges and the vibrations at Γ, with the response to a field in r²SCAN", "program": "dft", "known_error": "In our tests on six simple semiconductors and halides, the electrons' coupling lay within 20% of the value that follows from measurements in five (listed by Devreese, arXiv:cond-mat/0004497) and was half of it in CuCl (whose measured phonon we took from memory), and holes, edges of d or f bands and compounds of Pb, Bi or Po weren't tested."}, "notes": ["Spin–orbit coupling is left out. Where an edge is made of the levels of Te, other than s levels, it can change that carrier's mass severalfold, and the other values change with the mass.", "Masses are in electron masses, at the polar phonons' energy from each band edge, and α is the Fröhlich coupling. The model leaves out short-range forces, which can trap a carrier whatever its α.", "Here k is in the reciprocal vectors of the cell that is given.", "The remaining notes are on the crystal's structure and ground state.", "The gap in r²SCAN+rVV10 is typically 20 to 30% too narrow, by our tests.", "With spin–orbit coupling a gap in r²SCAN+rVV10 is usually too narrow, so it needn't be nearer the real one than the gap without."], "caution": "Some of these results are doubtful; see the notes after them.", "structure": {"cell": {"a": 9.357, "c": 10.041}, "sites": [["Mg", "4a", 0, 0, 0], ["La", "8d", 0.379, 0.25, 0.125], ["Te", "16e", 0.0692, 0.1986, 0.3058]], "relaxed_in": "r²SCAN+rVV10", "starting_structure": "a guess, made by putting other elements into a known structure and scaling its cell"}, "values": {"electron_frohlich_coupling": null, "electron_polaron_binding_meV": null, "electron_polaron_mass_m_e": null, "hole_frohlich_coupling": null, "hole_polaron_binding_meV": null, "hole_polaron_mass_m_e": null, "mean_longitudinal_polar_phonon_meV": null}, "ground_state": {"method": "r²SCAN+rVV10", "program": "dft", "energy_above_hull_meV_per_atom": 87, "magnetic_order": "none"}, "notes_on_the_results": {"notes": ["A vibration at Γ is imaginary, at 87i cm⁻¹, so the crystal would distort. That vibration's kinetic energy is 98% Mg.", "ε∞ is 10.09. What follows is for the undistorted crystal, and leaves out any vibration that stays imaginary with the long wave's own field. By the others, 1/ε∞ − 1/ε₀, as a mean over directions, is 0.0609. The longitudinal polar modes that screen most lie between 13 and 26 meV. Of all this, only ε∞ counts as a value.", "Electrons, at Γ: the conductivity mass is 0.49, and α uses ⟨√m⟩² = 0.49. Summed over the polar modes, α is 1.12, and with a mean phonon of 20 meV the length √(ħ/2mω) is 19.7 Å. The polaron is bound by 22.7 meV, and its mass is 0.60. None of these numbers for the electrons counts as a value, since the crystal would distort.", "Holes, at Γ: the conductivity mass is 0.66, and α uses ⟨√m⟩² = 0.65, over 2 bands. Summed over the polar modes, α is 1.34, and with a mean phonon of 20 meV the length √(ħ/2mω) is 17.3 Å. The polaron is bound by 26.7 meV, and its mass is 0.89. With the band's anisotropy, the coupling is taken to add to the polaron's mass as α = 1.59 would in a round band. By direction and band, the masses run from about 0.16 to 3.1 or more, so one mass stands for them only roughly. None of these numbers for the holes counts as a value, since the crystal would distort, and since in r²SCAN+rVV10 another valley at the zone-boundary point k = (0, 0, 1), or a flat stretch of the band, lies within 0.05 eV of their edge, and the model leaves that out.", "With so narrow a calculated gap, ε∞ and a light band's mass can be far off, and the polarons' values with them."]}, "run_times": {"this_property": ["r²SCAN+rVV10 finite-difference Γ-point phonons with their ground state (14 atoms, 75 k-points): 3.7 min on 16 vCPUs (Intel Xeon).", "r²SCAN DFPT permittivity and Born charges with their ground state (14 atoms, 75 k-points, further k-points of its own for the field's response): 60 s on 16 vCPUs (Intel Xeon).", "r²SCAN+rVV10 single point with band energies (14 atoms, 3×3×3 k-mesh, bands at 49 k-points): 26 s on 16 vCPUs (Intel Xeon).", "r²SCAN+rVV10 single point with band energies, 3 runs (14 atoms, 3×3×3 k-mesh): from 22 s (bands at 3 k-points) to 47 s (bands at 18 k-points) on 4 vCPUs (Intel Xeon), summing to 1.9 min.", "Together these used 90 vCPU-minutes."]}}